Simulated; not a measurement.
{"series": "Displacing an atom A, bonded to 4 X, in crystals AX of the wurtzite structure, with the kick's direction fixed (random direction 4, along [0.91 −0.22 −0.69 −1], 48° from pointing at a bonded neighbour)", "what_changes": "the crystal", "about": "These values are gathered from the members' own records, and the series may have further members that aren't given here. A pair of members is compared in the methods that have both. The methods disagree on it if two put it in opposite orders, each by more than any stated margin, and it's otherwise too close to tell if one is within that margin. Signs are counted likewise. A percentage is null where the mean size is within the margin. Agreement between methods doesn't show that they're right.", "quantities": [{"quantity": "the threshold displacement energy for any lasting damage, in eV", "methods_and_checks": ["Molecular dynamics in r²SCAN, in VASP, from rest, in cells of about 140 to 200 atoms. The damage may be among any of the crystal's elements, and not only the struck one. In tetrahedral semiconductors this method passed its check against measurements. It sets r²SCAN's least threshold for a vacancy and an interstitial, over 10 to 16 directions, against one study's least threshold for each atom, as measured by irradiation with electrons: Si in Si, 10.4 against 12.9 eV (−19%, Loferski and Rappaport, Phys. Rev. 111, 432 (1958)); Ge in Ge, 9.52 against 14.5 eV (−34%, Loferski and Rappaport, Phys. Rev. 111, 432 (1958)); C in diamond, 31.1 against 35 eV (−11%, Phys. Rev. B 14, 3690 (1976)); C in SiC (3C), 18 against 21 eV (−14%, Limoge, C. R. Physique 9, 370 (2008)); As in GaAs, 10.4 against 10 eV (+4%, Barry et al., IEEE Trans. Nucl. Sci. 37, 1726 (1990)); P in InP, 10.4 against 8 eV (+30%, Massarani and Bourgoin, Phys. Rev. B 34, 2470 (1986)); Ga in GaN, 23.7 against 19 eV (+25%, IEEE Trans. Nucl. Sci. (2002)). The median error is 19%, against a pass mark of 25%. Of the 13 pairs whose measured values differ by a factor of 1.5 or more, 11 are in the right order, against a mark of 80%, and the error in their log ratios is 32% of those ratios' size, against a mark of 50%. Our rule for an empty site was changed after InP's first results had been seen. That is 7 of the 14 atoms that were planned, and the rest were left out for their cost and their little use in chips. Indium in InP wasn't among them, as its two measurements disagree (3 to 4 eV, and 6.7), but our 10.4 eV is at least 55% over both, and with 6.7 the pairs' order would just miss its mark. Our damage may be among any element and has to last only a picosecond or less, whereas a measurement is put down to one element, and sees only defects that last far longer."], "members": [{"member": "Al in AlN", "r²SCAN": 41.0}, {"member": "Ga in GaN", "r²SCAN": 28.4}]}, {"quantity": "the threshold displacement energy for a vacancy and an interstitial, in eV", "methods_and_checks": ["Molecular dynamics in r²SCAN, in VASP, from rest, in cells of about 140 to 200 atoms. The damage may be among any of the crystal's elements, and not only the struck one. In tetrahedral semiconductors this method passed its check against measurements. It sets r²SCAN's least threshold for a vacancy and an interstitial, over 10 to 16 directions, against one study's least threshold for each atom, as measured by irradiation with electrons: Si in Si, 10.4 against 12.9 eV (−19%, Loferski and Rappaport, Phys. Rev. 111, 432 (1958)); Ge in Ge, 9.52 against 14.5 eV (−34%, Loferski and Rappaport, Phys. Rev. 111, 432 (1958)); C in diamond, 31.1 against 35 eV (−11%, Phys. Rev. B 14, 3690 (1976)); C in SiC (3C), 18 against 21 eV (−14%, Limoge, C. R. Physique 9, 370 (2008)); As in GaAs, 10.4 against 10 eV (+4%, Barry et al., IEEE Trans. Nucl. Sci. 37, 1726 (1990)); P in InP, 10.4 against 8 eV (+30%, Massarani and Bourgoin, Phys. Rev. B 34, 2470 (1986)); Ga in GaN, 23.7 against 19 eV (+25%, IEEE Trans. Nucl. Sci. (2002)). The median error is 19%, against a pass mark of 25%. Of the 13 pairs whose measured values differ by a factor of 1.5 or more, 11 are in the right order, against a mark of 80%, and the error in their log ratios is 32% of those ratios' size, against a mark of 50%. Our rule for an empty site was changed after InP's first results had been seen. That is 7 of the 14 atoms that were planned, and the rest were left out for their cost and their little use in chips. Indium in InP wasn't among them, as its two measurements disagree (3 to 4 eV, and 6.7), but our 10.4 eV is at least 55% over both, and with 6.7 the pairs' order would just miss its mark. Our damage may be among any element and has to last only a picosecond or less, whereas a measurement is put down to one element, and sees only defects that last far longer."], "members": [{"member": "Al in AlN", "r²SCAN": 41.0}, {"member": "Ga in GaN", "r²SCAN": 28.4}]}, {"quantity": "the energy stored in the relaxed damage that the weakest damaging kick leaves, in eV", "methods_and_checks": ["Single points in VASP, without spin, on the damage that r²SCAN's molecular dynamics left, relaxed in r²SCAN. The members' damage may be of different kinds. These energies haven't been checked against measurements."], "members": [{"member": "Al in AlN", "r²SCAN": 11.44, "PBEsol": 10.88, "RPBE": 11.13, "HSE06": 11.34}, {"member": "Ga in GaN", "r²SCAN": 11.36, "PBEsol": 10.7, "RPBE": 11.02, "HSE06": 11.37}], "agreement": {"margin": 0.2, "all methods": {"on_each_member's_sign": {"agree": 2, "disagree": 0}, "on_each_pair's_order": {"agree": 0, "disagree": 0, "too_close_to_tell": 1}}, "PBEsol against r²SCAN": {"on_each_member's_sign": {"agree": 2, "disagree": 0}, "on_each_pair's_order": {"agree": 0, "disagree": 0, "too_close_to_tell": 1}, "mean_difference": -0.61, "mean_absolute_difference_as_percent_of_the_mean_size": 5.4, "mean_absolute_difference_in_changes_between_members_as_percent_of_their_mean_size": null}, "RPBE against r²SCAN": {"on_each_member's_sign": {"agree": 2, "disagree": 0}, "on_each_pair's_order": {"agree": 0, "disagree": 0, "too_close_to_tell": 1}, "mean_difference": -0.325, "mean_absolute_difference_as_percent_of_the_mean_size": 2.9, "mean_absolute_difference_in_changes_between_members_as_percent_of_their_mean_size": null}, "HSE06 against r²SCAN": {"on_each_member's_sign": {"agree": 2, "disagree": 0}, "on_each_pair's_order": {"agree": 0, "disagree": 0, "too_close_to_tell": 1}, "mean_difference": -0.045, "mean_absolute_difference_as_percent_of_the_mean_size": 0.5, "mean_absolute_difference_in_changes_between_members_as_percent_of_their_mean_size": null}}}]}